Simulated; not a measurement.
{"what": "Decomposition of cyclo[C(CH3)(SiH3)CHCHCHCH] in the gas", "formula": "SiC6H10", "abbreviations": {"MeCp": "methylcyclopentadienyl, C6H7"}, "about": "The first step by which one uncharged molecule falls into two, in the gas, which competes with atomic layer deposition. Routes of several steps, chains of radicals, reactions between molecules and those on surfaces weren't searched, and any of them can be far faster. The molecule is a precursor, a co-reactant or a possible by-product of a cycle that deposits a conductor, and may never have been made. Formulas show which atoms are joined, and no multiple bonds.", "method": {"program": "The DFT code, in Gaussian basis sets, with all electrons and scalar relativity (X2C), but for the values that are marked as in plane waves.", "search": "The learned potential OrbMol-v2 searched each species' shapes, conformers and spins. It also ranked the breaking of every bond outside a ring, and the usual eliminations, in which an atom or group moves through a ring of up to six to another that then leaves. It sought the saddles of up to six with low products. DFT followed the loss of each ligand from a metal, and what the potential found likeliest of the rest. Retro-ene steps, those that break two bonds of a ring, and most within one alkyl group weren't searched.", "structures": "The lowest few forms of each low spin, and the saddles, were relaxed in PBE0-D3(BJ), which also gave the harmonic vibrations. That used x2c-TZVPPall on C and H, and the energies' basis on other atoms.", "energies": "Single points on those structures, each with a search for lower electronic states, in x2c-TZVPPall (quadruple zeta from K on) with added diffuse functions, and with no counterpoise correction. Open shells are unrestricted, and so is a singlet where that lowers it. Each species has the spin that is lowest in ωB97M-V, which is the main method, and a saddle has the molecule's. ωB97M(2) is a double hybrid, which can fail badly for a partly filled d shell.", "CCSD(T)": "On restricted Hartree–Fock orbitals, in x2c-TZVPPall, plus MP2's change on going to x2c-QZVPPall with added diffuse functions. Hf to Hg instead have cc-pwCVTZ-PP and cc-pwCVQZ-PP, with core potentials. The valence is correlated, with any shells just under it. It isn't extrapolated to a complete basis.", "plane_waves": "Four functionals that are used on metals' surfaces are shown for comparison, and enter no rate. They are PAW single points on the same structures and spins, with 10 Å or more between periodic images, and cutoffs centred on 510 or 570 eV. RPBE has no dispersion, and optB88-vdW is close kin to rev-vdW-DF2, so their agreement shows little.", "thermal_terms": "An ideal gas of rigid rotors with unscaled harmonic vibrations, in one conformer. The entropy of modes under about 100 cm⁻¹ is damped by Grimme's formula. All the methods share these terms, and the spin–orbit shift.", "charges_and_bond_orders": "Intrinsic charges come from the DFT code's own form of intrinsic atomic orbitals, and bond orders are Wiberg–Mayer indices in similar orbitals.", "rates": "A channel with a saddle has transition-state theory's rate, with no tunnelling. One without is a rough ceiling, as no path was calculated: the equilibrium constant, times the rate at which its products would rejoin at every collision of hard spheres 5 Å across. That ceiling and kT/h cap every channel. A barrier to rejoining, a change of spin or the need to line up can make the real rate lower by powers of ten. Each is then slowed to 100 Pa of N2 by Lindemann and Hinshelwood's formula, with strong collisions and harmonic states. They're forward rates alone, and an error of 10 kJ/mol changes one 8-fold at 300 °C. The shared entropies' error can be tenfold too, and isn't in the spread."}, "check_against_measurements": "On 36 measured main-group bond enthalpies (nearly all to H, halogens or alkyls, and none of them to Ga or In), ωB97M-V is off by a mean of 10 kJ/mol (3.1%), and passes the marks that were set beforehand. A check on 9 measured activation energies (of β-hydride elimination from alkyls of B, Al and Ga, and of the decay of SiH4, Si2H6 and GeH4) missed its marks, as only 5 gave a saddle in PBE0. With ωB97M-V added for such saddles, 9 of the same cases give one, and ωB97M-V is off by a mean of 10 kJ/mol (6.3%), and most on Si2H6, whose saddle lies under its products. Its changes between like molecules are 83% off, and too few are clear for a verdict. Against 5 measured rates of silanes' and aluminium alkyls' eliminations at high pressure, the rates were off by a mean factor of 18.1 in ωB97M-V, 19.8 in PBE0-D3(BJ) and 86.0 in r²SCAN-D4. As free-energy barriers, in ωB97M-V, 8 differences between them of over 0.2 eV (0.68 on average) were 29% off, and 100% had the right sign. So ωB97M-V missed our pass mark (tenfold, with differences under 50% off and 85% right in sign). No transition metal's rate was checked, nor the slowing at low pressure.", "searched": {"starts_of_the_molecule": 16, "channels_ranked_by_the_learned_potential": 11, "saddles_sought": 2, "saddles_that_it_found": 2}, "doubts": ["A molecule with a ring or a multiple bond often falls apart fastest by a shift of hydrogen, a retro-ene step or its ring's opening, which the total lacks."], "channels": [{"reaction": "cyclo[C(CH3)(SiH3)CHCHCHCH] → MeCp + SiH3", "how": "a covalent bond breaks", "products_less_the_molecule": {"enthalpy_at_298_K_kJ_per_mol": {"ωB97M-V": 279.1, "PBE0-D3(BJ)": 262.5, "r²SCAN-D4": 246.9, "ωB97M(2)": 284.5, "CCSD(T)": 279.0}, "agreement": "They agree on its sign, and span 38 kJ/mol, or 13% of ωB97M-V's.", "the_same_in_plane_waves": {"rev-vdW-DF2": 259.4, "r²SCAN+rVV10": 249.3, "optB88-vdW": 257.4, "RPBE": 219.7}, "PBE0-D3(BJ)_entropy_at_298_K_and_1_bar_J_per_mol_K": 182}, "ceiling_on_the_forward_rate_at_300_°C": {"log10_per_s_in_100_Pa_of_N2": {"ωB97M-V": -6.1, "PBE0-D3(BJ)": -4.6, "r²SCAN-D4": -3.1, "ωB97M(2)": -6.6, "CCSD(T)": -6.1}, "in_ωB97M-V": {"at_high_pressure": {"log10_per_s": -6.1, "Arrhenius_energy_kJ_per_mol": 276, "log10_of_the_prefactor_per_s": 19.0}, "log10_of_the_share_of_10_Pa_of_this_reactant_that_this_step_alone_would_split_at_equilibrium": -6.0}}}, {"reaction": "cyclo[C(CH3)(SiH3)CHCHCHCH] → cyclo[C(SiH3)CHCHCHCH] + CH3", "how": "a covalent bond breaks", "products_less_the_molecule": {"enthalpy_at_298_K_kJ_per_mol": {"ωB97M-V": 302.4, "PBE0-D3(BJ)": 295.4, "r²SCAN-D4": 269.5, "ωB97M(2)": 308.6, "CCSD(T)": 300.2}, "agreement": "They agree on its sign, and span 39 kJ/mol, or 13% of ωB97M-V's.", "the_same_in_plane_waves": {"rev-vdW-DF2": 298.8, "r²SCAN+rVV10": 272.3, "optB88-vdW": 289.5, "RPBE": 254.3}, "PBE0-D3(BJ)_entropy_at_298_K_and_1_bar_J_per_mol_K": 181}, "ceiling_on_the_forward_rate_at_300_°C": {"log10_per_s_in_100_Pa_of_N2": {"ωB97M-V": -8.1, "PBE0-D3(BJ)": -7.4, "r²SCAN-D4": -5.1, "ωB97M(2)": -8.6, "CCSD(T)": -7.9}, "in_ωB97M-V": {"at_high_pressure": {"log10_per_s": -8.1, "Arrhenius_energy_kJ_per_mol": 302, "log10_of_the_prefactor_per_s": 19.5}, "log10_of_the_share_of_10_Pa_of_this_reactant_that_this_step_alone_would_split_at_equilibrium": -7.0}}}, {"reaction": "cyclo[C(CH3)(SiH3)CHCHCHCH] → cyclo[CH(CH3)CHCHCHCH] + SiH2", "how": "H and C join and leave the same Si", "products_less_the_molecule": {"enthalpy_at_298_K_kJ_per_mol": {"ωB97M-V": 238.4, "PBE0-D3(BJ)": 256.6, "r²SCAN-D4": 263.8, "ωB97M(2)": 244.3, "CCSD(T)": 238.3}, "agreement": "They agree on its sign, and span 25 kJ/mol, or 11% of ωB97M-V's.", "the_same_in_plane_waves": {"rev-vdW-DF2": 241.1, "r²SCAN+rVV10": 265.7, "optB88-vdW": 240.8, "RPBE": 214.3}, "PBE0-D3(BJ)_entropy_at_298_K_and_1_bar_J_per_mol_K": 161}, "saddle": {"notes": "It's the lowest of 16 tries with the learned potential, refined in ωB97M-V. Only the potential's own saddle, which lies close by, was followed downhill to both sides. PBE0-D3(BJ) gave no saddle, so for this barrier the molecule's structure and vibrations are ωB97M-V's too.", "over_the_molecule": {"enthalpy_at_298_K_kJ_per_mol": {"ωB97M-V": 286.7, "PBE0-D3(BJ)": 264.9, "r²SCAN-D4": 255.2, "ωB97M(2)": 287.0, "CCSD(T)": 276.6}, "agreement": "They agree on its sign, and span 32 kJ/mol, or 11% of ωB97M-V's.", "the_same_in_plane_waves": {"rev-vdW-DF2": 240.2, "r²SCAN+rVV10": 256.4, "optB88-vdW": 244.1, "RPBE": 239.4}, "ωB97M-V_entropy_at_298_K_and_1_bar_J_per_mol_K": 14}, "in_ωB97M-V": {"imaginary_wavenumber_cm⁻¹": 1139, "breaking": [{"bond": "Si–H", "length_Å": 1.512, "PBE0_order": 0.69}, {"bond": "Si–C", "length_Å": 2.382, "PBE0_order": 0.53}], "forming": [{"bond": "C–H", "length_Å": 1.532, "PBE0_order": 0.25}], "atoms_Å": "C 0.000 0.000 0.000; H -0.299 0.274 -1.012; H 0.536 -0.947 -0.048; H -0.904 -0.148 0.591; C 0.848 1.082 0.638; Si 3.020 0.918 -0.325; H 3.060 -0.494 0.116; H 1.624 1.403 -0.644; H 3.664 1.736 0.721; C 1.411 0.836 1.989; H 1.815 -0.117 2.293; C 1.254 1.945 2.746; H 1.578 2.069 3.767; C 0.593 2.959 1.946; H 0.349 3.954 2.289; C 0.326 2.461 0.721; H -0.174 2.965 -0.093"}}, "forward_rate_at_300_°C": {"log10_per_s_in_100_Pa_of_N2": {"ωB97M-V": -12.4, "PBE0-D3(BJ)": -10.4, "r²SCAN-D4": -9.5, "ωB97M(2)": -12.4, "CCSD(T)": -11.5}, "in_ωB97M-V": {"at_high_pressure": {"log10_per_s": -12.4, "Arrhenius_energy_kJ_per_mol": 289, "log10_of_the_prefactor_per_s": 14.0}, "log10_of_the_share_of_10_Pa_of_this_reactant_that_this_step_alone_would_split_at_equilibrium": -4.7}}}, {"reaction": "cyclo[C(CH3)(SiH3)CHCHCHCH] → cyclo[C(CH2)CHCHCHCH] + SiH4", "how": "H moves from C to Si through a ring of 4 atoms, and the bond between that Si and C breaks", "products_less_the_molecule": {"enthalpy_at_298_K_kJ_per_mol": {"ωB97M-V": 116.9, "PBE0-D3(BJ)": 124.2, "r²SCAN-D4": 113.0, "ωB97M(2)": 115.7, "CCSD(T)": 107.6}, "agreement": "They agree on its sign, and span 17 kJ/mol, or 14% of ωB97M-V's.", "the_same_in_plane_waves": {"rev-vdW-DF2": 103.6, "r²SCAN+rVV10": 116.2, "optB88-vdW": 99.5, "RPBE": 73.8}, "PBE0-D3(BJ)_entropy_at_298_K_and_1_bar_J_per_mol_K": 142}, "saddle": {"notes": "It's the lowest of 16 tries with the learned potential, refined in PBE0-D3(BJ). It was followed downhill to both sides in PBE0-D3(BJ).", "over_the_molecule": {"enthalpy_at_298_K_kJ_per_mol": {"ωB97M-V": 294.9, "PBE0-D3(BJ)": 280.4, "r²SCAN-D4": 275.9, "ωB97M(2)": 299.7, "CCSD(T)": 302.1}, "agreement": "They agree on its sign, and span 26 kJ/mol, or 9% of ωB97M-V's.", "the_same_in_plane_waves": {"rev-vdW-DF2": 266.2, "r²SCAN+rVV10": 275.6, "optB88-vdW": 270.1, "RPBE": 267.0}, "PBE0-D3(BJ)_entropy_at_298_K_and_1_bar_J_per_mol_K": -3}, "in_PBE0-D3(BJ)": {"imaginary_wavenumber_cm⁻¹": 775, "breaking": [{"bond": "C–H", "length_Å": 1.323, "PBE0_order": 0.49}, {"bond": "Si–C", "length_Å": 2.509, "PBE0_order": 0.07}], "forming": [{"bond": "Si–H", "length_Å": 1.635, "PBE0_order": 0.35}], "atoms_Å": "C 0.000 0.000 0.000; H 1.093 -0.534 -0.519; H -0.336 -0.981 0.335; H -0.441 0.300 -0.948; C 0.133 1.000 1.020; Si 2.274 0.553 -0.209; H 3.271 -0.444 -0.735; H 2.031 1.518 -1.293; H 2.663 0.909 1.169; C 0.429 0.722 2.381; H 0.368 -0.251 2.851; C 0.828 1.906 2.972; H 1.098 2.035 4.011; C 0.792 2.938 1.998; H 1.019 3.979 2.175; C 0.376 2.393 0.797; H 0.222 2.921 -0.134"}}, "forward_rate_at_300_°C": {"log10_per_s_in_100_Pa_of_N2": {"ωB97M-V": -14.0, "PBE0-D3(BJ)": -12.6, "r²SCAN-D4": -12.2, "ωB97M(2)": -14.4, "CCSD(T)": -14.6}, "in_ωB97M-V": {"at_high_pressure": {"log10_per_s": -14.0, "Arrhenius_energy_kJ_per_mol": 299, "log10_of_the_prefactor_per_s": 13.3}, "log10_of_the_share_of_10_Pa_of_this_reactant_that_this_step_alone_would_split_at_equilibrium": -0.1}}}], "these_channels_together": {"conditions": "10 Pa of the vapour in 100 Pa of N2. In ωB97M-V at 300 °C the fastest is cyclo[C(CH3)(SiH3)CHCHCHCH] → MeCp + SiH3, which has only a ceiling. It's for single molecules, with no oligomer counted.", "fastest_of_them_at_300_°C": "the same in every method", "log10_of_the_ceiling_on_the_forward_rate_per_s": {"100 °C": {"ωB97M-V": -19.6, "PBE0-D3(BJ)": -17.3, "r²SCAN-D4": -15.1, "ωB97M(2)": -20.3, "CCSD(T)": -19.6}, "200 °C": {"ωB97M-V": -11.4, "PBE0-D3(BJ)": -9.6, "r²SCAN-D4": -7.8, "ωB97M(2)": -12.0, "CCSD(T)": -11.4}, "300 °C": {"ωB97M-V": -6.1, "PBE0-D3(BJ)": -4.6, "r²SCAN-D4": -3.1, "ωB97M(2)": -6.6, "CCSD(T)": -6.1}, "400 °C": {"ωB97M-V": -2.3, "PBE0-D3(BJ)": -1.1, "r²SCAN-D4": 0.1, "ωB97M(2)": -2.8, "CCSD(T)": -2.3}}, "spread_across_methods_in_powers_of_ten": {"100 °C": 5.3, "200 °C": 4.1, "300 °C": 3.4, "400 °C": 2.9}, "°C_at_which_the_ceiling_on_the_forward_rate_reaches_0.01_per_s": {"ωB97M-V": 410, "PBE0-D3(BJ)": 370, "r²SCAN-D4": 330, "ωB97M(2)": 425, "CCSD(T)": 410}, "°C_at_which_cyclo[C(CH3)(SiH3)CHCHCHCH] → MeCp + SiH3_alone_would_split_1%_of_10_Pa_of_its_reactant_at_equilibrium": {"ωB97M-V": 565, "PBE0-D3(BJ)": 515, "r²SCAN-D4": 465, "ωB97M(2)": 580, "CCSD(T)": 565}}, "species": [{"species": "cyclo[C(CH3)(SiH3)CHCHCHCH]", "spin_in_ωB97M-V": "singlet", "in_PBE0-D3(BJ)": {"bond_lengths_Å": {"C–H": [1.08, 1.09], "C–C": [1.35, 1.44, 1.48, 1.52], "Si–C": [1.92], "Si–H": [1.48, 1.49]}, "dipole_moment_D": 0.53, "highest_filled_level_eV": -6.46, "orbital_gap_eV": 5.69, "zero_point_energy_kJ_per_mol": 357.9, "entropy_at_298_K_J_per_mol_K": 355, "atoms_Å": "C 0.000 0.000 0.000; H -0.197 0.251 -1.044; H 0.453 -0.993 0.027; H -0.957 -0.051 0.522; C 0.900 1.037 0.657; Si 2.582 1.127 -0.258; H 3.229 -0.214 -0.231; H 2.346 1.475 -1.687; H 3.457 2.136 0.381; C 1.326 0.818 2.058; H 1.681 -0.131 2.436; C 1.237 1.984 2.740; H 1.532 2.143 3.768; C 0.706 3.000 1.865; H 0.544 4.033 2.140; C 0.471 2.454 0.648; H 0.068 2.954 -0.223"}}, {"species": "MeCp", "spin_in_ωB97M-V": "doublet", "in_PBE0-D3(BJ)": {"bond_lengths_Å": {"C–H": [1.08, 1.09], "C–C": [1.35, 1.38, 1.41, 1.45, 1.46, 1.48]}, "atoms_Å": "C 0.000 0.000 0.000; H 0.446 0.921 -0.373; H -1.075 0.029 -0.204; H 0.399 -0.838 -0.580; C 0.255 -0.192 1.443; C 0.974 0.672 2.300; H 1.438 1.600 2.006; C 0.967 0.113 3.557; H 1.430 0.522 4.445; C 0.223 -1.146 3.503; H 0.053 -1.803 4.343; C -0.203 -1.323 2.229; H -0.781 -2.150 1.843"}}, {"species": "SiH3", "spin_in_ωB97M-V": "doublet", "in_PBE0-D3(BJ)": {"bond_lengths_Å": {"Si–H": [1.49]}, "atoms_Å": "Si 0.000 0.000 0.000; H 0.449 -0.590 1.287; H 0.640 -0.681 -1.155; H 0.249 1.464 -0.035"}}, {"species": "CH3", "spin_in_ωB97M-V": "doublet", "in_PBE0-D3(BJ)": {"bond_lengths_Å": {"C–H": [1.08]}, "atoms_Å": "C 0.000 0.000 0.000; H 0.208 0.568 0.894; H -0.318 -1.029 0.076; H 0.110 0.460 -0.970"}}, {"species": "cyclo[C(SiH3)CHCHCHCH]", "spin_in_ωB97M-V": "doublet", "in_PBE0-D3(BJ)": {"bond_lengths_Å": {"Si–H": [1.49], "Si–C": [1.85], "C–C": [1.37, 1.42, 1.45, 1.47], "C–H": [1.08]}, "atoms_Å": "Si 0.000 0.000 0.000; H -0.422 1.402 -0.267; H -1.073 -0.922 -0.454; H 1.226 -0.250 -0.806; C 0.304 -0.284 1.799; C 1.258 0.390 2.658; H 1.935 1.172 2.339; C 1.169 -0.128 3.972; H 1.760 0.187 4.818; C 0.199 -1.095 3.960; H -0.127 -1.695 4.798; C -0.338 -1.188 2.598; H -1.120 -1.870 2.292"}}, {"species": "cyclo[CH(CH3)CHCHCHCH]", "spin_in_ωB97M-V": "singlet", "in_PBE0-D3(BJ)": {"bond_lengths_Å": {"C–H": [1.08, 1.09, 1.1], "C–C": [1.34, 1.46, 1.5, 1.53]}, "atoms_Å": "C 0.000 0.000 0.000; H -0.532 -0.836 -0.457; H 0.413 -0.341 0.951; H 0.829 0.277 -0.654; C -0.933 1.191 0.207; H -1.754 0.876 0.869; C -1.523 1.737 -1.056; H -2.079 1.138 -1.764; C -1.249 3.047 -1.151; H -1.550 3.707 -1.953; C -0.467 3.456 0.014; H -0.109 4.462 0.192; C -0.272 2.393 0.807; H 0.274 2.372 1.740"}}, {"species": "SiH2", "spin_in_ωB97M-V": "singlet", "in_PBE0-D3(BJ)": {"bond_lengths_Å": {"Si–H": [1.52]}, "atoms_Å": "Si 0.000 0.000 0.000; H 1.512 0.040 -0.197; H -0.111 -1.256 -0.858"}}, {"species": "cyclo[C(CH2)CHCHCHCH]", "spin_in_ωB97M-V": "singlet", "in_PBE0-D3(BJ)": {"bond_lengths_Å": {"C–H": [1.08], "C–C": [1.34, 1.35, 1.47]}, "atoms_Å": "C 0.000 0.000 0.000; H 0.631 -0.708 0.524; H 0.177 0.136 -1.060; C -0.958 0.679 0.636; C -1.875 1.660 0.051; H -1.878 1.952 -0.988; C -2.681 2.106 1.033; H -3.470 2.838 0.933; C -2.323 1.437 2.288; H -2.811 1.609 3.237; C -1.302 0.590 2.058; H -0.804 -0.052 2.769"}}, {"species": "SiH4", "spin_in_ωB97M-V": "singlet", "in_PBE0-D3(BJ)": {"bond_lengths_Å": {"Si–H": [1.48]}, "atoms_Å": "Si 0.000 0.000 0.000; H 0.580 -1.203 -0.647; H -1.401 0.180 -0.455; H 0.023 -0.172 1.474; H 0.798 1.194 -0.371"}}], "relaxed_again_in_plane_waves": {"method": "From the same search, relaxed in rev-vdW-DF2 with the spin held, and with vibrations by finite differences. Its entropy is harmonic, at 1 bar, with softer modes raised to 50 cm⁻¹.", "species": [{"species": "cyclo[C(CH3)(SiH3)CHCHCHCH]", "in_rev-vdW-DF2": {"spin": "singlet", "entropy_at_298_K_J_per_mol_K": 359, "wavenumbers_cm⁻¹_(imaginary_as_negative)": "120 166 215 229 236 298 428 561 569 622 629 710 725 785 811 852 892 897 905 912 936 946 1008 1044 1064 1069 1179 1192 1280 1357 1382 1444 1449 1451 1544 2136 2142 2193 2940 3005 3011 3104 3111 3123 3132"}}]}, "run_times": ["search over shapes, conformers and spins, with the learned potential OrbMol-v2, 9 runs (3 to 17 atoms): 11 to 40 s each on 4 vCPUs (AMD EPYC, Intel Xeon).", "rev-vdW-DF2 relaxations and vibrations in plane waves, in the DFT code (17 atoms): 1,040 s on 8 vCPUs (AMD EPYC).", "single points in four functionals in plane waves, in the DFT code, 14 runs (3 to 17 atoms): 58 to 273 s each on 8 vCPUs (AMD EPYC).", "PBE0-D3(BJ) relaxations and vibrations, in the DFT code (17 atoms): 47 s on 8 vCPUs (AMD EPYC).", "single points in four functionals, with PBE0's charges and bond orders, in the DFT code, 4 runs (17 atoms): 50 to 97 s each on 8 vCPUs (AMD EPYC).", "survey of the ways to fall apart, with the learned potential OrbMol-v2 (17 atoms): 37 s on 4 vCPUs (AMD EPYC).", "CCSD(T) in a triple-zeta basis, and MP2 in a quadruple-zeta one, in the DFT code, 8 runs (12 to 17 atoms): 19 to 276 s each on 16 vCPUs (AMD EPYC).", "PBE0-D3(BJ) relaxations and vibrations, in the DFT code, 8 runs (3 to 14 atoms): 8 to 106 s each on 4 vCPUs (AMD EPYC).", "single points in four functionals, with PBE0's charges and bond orders, in the DFT code, 8 runs (3 to 14 atoms): 8 to 148 s each on 4 vCPUs (AMD EPYC).", "CCSD(T) in a triple-zeta basis, and MP2 in a quadruple-zeta one, in the DFT code, 4 runs (3 to 5 atoms): 3 to 4 s each on 4 vCPUs (AMD EPYC).", "search for a saddle point, with the learned potential OrbMol-v2, 2 runs (17 atoms): 157 to 183 s each on 4 vCPUs (AMD EPYC).", "PBE0-D3(BJ) saddle search and vibrations, in the DFT code, 2 runs (17 atoms): 107 to 226 s each on 8 vCPUs (AMD EPYC).", "ωB97M-V saddle search, relaxations and vibrations, in the DFT code (17 atoms): 249 s on 8 vCPUs (AMD EPYC)."]}